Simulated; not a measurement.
{"film": "amorphous In–Ga–Zn oxide (In:Ga:Zn = 3:2:1)", "defect": "one added H", "method": "Plane-wave PAW DFT in VASP 6.6.1, with the potentials In_d, Ga_d_GW, Zn, O and H, at 450 eV, in a periodic amorphous cell of about 72 metal atoms, made self-consistent at the one k-point (¼, ¼, ¼). Each run begins with a rough one in PBEsol, which in a charged cell gives a BRMIX warning, as it starts from neutral atoms. Every run is a single point at a structure that r²SCAN relaxed in our DFT code, in a cell that a learned potential had quenched. A defect's structure is a minimum from a search about one site. It needn't be the lowest there, nor its charge the stable one. The cell has one defect for about 100 O, and a uniform background cancels any charge. Its O are matched to the perfect film's by the least movement, which also names any vacant site, and a distance from the defect is from the nearest of that site and its H. r²SCAN and LAK are meta-GGAs, and HSE06 is a screened hybrid. A quadrupole coupling, as NMR sees it, is C_Q = eQV_zz/h, where V_zz is the largest principal value in size of the electric field gradient at the nucleus, with the atoms at rest and no spin. η is that tensor's asymmetry, from 0 to 1, and near 1 the sign of C_Q means little. Q is 2.85783 for ²H, −25.58 for ¹⁷O, 772 for ¹¹⁵In, 107 for ⁷¹Ga and 122 for ⁶⁷Zn, in mb (Pyykkö, Mol. Phys. 116, 1328, 2018), the last good to 8%. The cores are frozen, so their polarisation is left out. The atoms described are any H, any hydroxyl's O, the nearest metal to any H on metal and, where electrons are trapped, the nearby metal or pair of metals whose spheres gain most s electrons in r²SCAN. Beside an H, those must also match the metals that hold the electrons in our DFT code. If that leaves no O or no metal, the most changed one is added, which is that within 4 Å whose 1s level the defect moves most, up or down. In, Ga and Zn count as bonded to O within 2.65, 2.35 and 2.5 Å, and to H within 2.45, 2.2 and 2.25, and H to O within 1.3.", "film's_making": "The film is modelled by 8 cubic, periodic and stoichiometric cells of 174 atoms, with no surface and no hydrogen of their own. A learned potential cooled each from a melt, at 10 K/ps from 1,900 to 700 K, at no pressure. r²SCAN relaxed the cells to zero pressure, though a cube keeps a shear stress of about 1 GPa, and aged them: it put a vacancy (neutral, and +2) or a proton at each O, or a hydride beside each metal atom, relaxed, undid that and relaxed again, and kept any form that was over 0.04 eV lower with no O–O or metal–metal bond. A wider search can still find lower ones. A sputtered or ALD film isn't made so, and its structure may differ.", "known_errors": "Against PySCF's r²SCAN with all electrons in 11 small molecules, the gradients at In, Ga and Zn were on average 10 to 12% too small with the usual potentials, and 2 to 4% with semicore ones, which free the next s and p shells. With either they were about 4% too small at O, and 3% too large at H. In four cells of amorphous InGaZnO₄, semicore potentials raised In's by 10%, Ga's by 9% and Zn's by 4%. No value here is corrected for that. In five defects' cells with the usual potentials, a cutoff of 600 eV or four k-points moved an element's in r²SCAN by under 1% on average. No larger cell was tried, and no second code has repeated a film.", "lab_check": "Against seven measured couplings of Zn, Ga and O in crystalline oxides and hydroxides, r²SCAN's median miss was 20%, which misses our bar of 15%, LAK's 20% and HSE06's 18%. r²SCAN's were 20 to 26% too small at three Ga, 43% at the one Zn, and up to 17% too large at three O. With semicore potentials, which we tried afterwards, its median miss was 18%. We found none at In or H, or in a film.", "series": "Quadrupole couplings: added H atoms in amorphous In–Ga–Zn oxide (In:Ga:Zn = 3:2:1)", "cell": {"name": "cell 8, site 129", "atoms_with_no_defect": "In36 Ga24 Zn12 O102", "side_Å": 13.08, "film's_density_g/cm³": 6.15}, "charge": "+1", "hydrogen_is": "a hydroxyl", "atoms_within_4_Å_of_the_defect_or_described_below,_by_their_numbers_in_this_cell,_xyz_in_Å": "H 174: 0.00 0.00 0.00; O 109: 0.02 1.00 -0.02; O 106: 0.18 -1.64 -0.27; Ga 39: 1.85 1.20 0.44; Ga 55: -1.00 -1.43 -1.68; Zn 63: -1.77 1.52 -0.77; O 129: -1.55 -0.63 2.02; O 99: 1.71 0.21 2.01; O 121: -2.42 -0.41 -1.16; In 5: -0.09 0.91 2.85; In 26: -0.67 -2.54 1.48; O 117: 2.82 0.74 -1.03; O 108: -0.04 -0.67 -3.10; Zn 60: -3.17 -0.56 0.86; Zn 62: 1.84 -2.76 -0.54; In 17: 1.95 -0.18 -2.86; O 75: 1.71 2.79 1.39; O 92: -3.29 1.54 0.53; O 143: -0.91 2.78 2.37; O 165: 0.96 -2.29 2.87; Ga 45: 2.63 -1.40 2.42; O 167: -1.81 2.16 -2.60; O 141: 3.16 -2.07 0.75; O 107: 2.90 -1.84 -2.00; O 122: -2.21 -3.29 0.22; O 96: -1.39 3.70 -0.50", "nuclei": [{"nucleus": "²H of atom 174", "is": "a hydroxyl's H", "neighbours_(and_how_many_O_each_metal_has)": "nearest O at 1.000 and 1.67 Å; its O has Ga at 1.90 Å (4 O), Zn at 2.00 Å (5 O)", "C_Q_MHz": {"r²SCAN": 0.191, "LAK": 0.188, "HSE06": 0.192}, "η": {"r²SCAN": 0.15, "LAK": 0.15, "HSE06": 0.15}}, {"nucleus": "¹⁷O of atom 109", "is": "a hydroxyl's O", "neighbours_(and_how_many_O_each_metal_has)": "Ga at 1.90 Å (4 O), Zn at 2.00 Å (5 O); H at 1.000 Å", "from_the_defect_Å": 1.0, "in_the_perfect_film": "Ga at 1.85 Å (4 O), Zn at 1.92 Å (5 O), In at 2.39 Å (5 O), In at 2.43 Å (6 O)", "moved_from_there_Å": 0.54, "in_the_perfect_film_in_r²SCAN": {"C_Q_MHz": -3.3, "η": 0.65}, "C_Q_MHz": {"r²SCAN": 5.89, "LAK": 5.75, "HSE06": 6.04}, "η": {"r²SCAN": 0.49, "LAK": 0.62, "HSE06": 0.46}}, {"nucleus": "⁷¹Ga of atom 39", "is": "the most changed metal within 4 Å", "neighbours": "O at 1.83, 1.85, 1.87 and 1.90 Å; nearest metal In at 3.11 Å", "from_the_defect_Å": 2.25, "in_the_perfect_film": "O at 1.83, 1.85, 1.87 and 1.89 Å; nearest metal In at 2.91 Å", "moved_from_there_Å": 0.09, "in_the_perfect_film_in_r²SCAN": {"C_Q_MHz": -18.7, "η": 0.61}, "C_Q_MHz": {"r²SCAN": -23.3, "LAK": -23.5, "HSE06": -24.4}, "η": {"r²SCAN": 0.26, "LAK": 0.27, "HSE06": 0.26}}], "other_atoms_within_4_Å": {"columns": "the atom (and its neighbours), its distance from the defect in Å, C_Q in MHz in the perfect film in r²SCAN, the same here in r²SCAN, LAK and HSE06, and η here in r²SCAN", "rows": ["O 106 (InGaZn) 1.67 4.42 -3.60 -3.45 -3.73 0.66", "Ga 55 (4 O) 2.43 15.3 14.1 14.2 14.6 0.48", "Zn 63 (5 O) 2.46 13.9 -11.1 -11.2 -11.4 0.18", "O 129 (In3Zn) 2.62 2.14 2.32 2.26 2.34 0.49", "O 99 (InGa2) 2.65 6.14 6.28 5.89 6.53 0.21", "O 121 (Ga2Zn2) 2.71 3.64 3.53 3.36 3.65 0.66", "In 5 (5 O) 2.99 160 257 254 272 0.43", "In 26 (5 O) 3.02 211 239 237 250 0.16", "O 117 (InGaZn2) 3.10 -4.08 -4.45 -4.30 -4.59 0.10", "O 108 (In2Ga) 3.17 3.83 3.82 3.52 4.03 0.37", "Zn 60 (5 O) 3.33 -33.1 -30.7 -31.3 -31.9 0.62", "Zn 62 (4 O) 3.36 -19.3 -20.3 -20.6 -21.1 0.20", "In 17 (5 O) 3.47 174 190 189 200 0.95", "O 75 (InGa2) 3.55 5.43 5.89 5.61 6.05 0.21", "O 92 (InGaZn2) 3.67 2.57 2.17 2.00 2.33 0.90", "O 143 (In4) 3.77 2.83 2.43 2.29 2.54 0.94", "O 165 (InGa2Zn) 3.80 1.04 1.11 1.07 1.19 0.40", "Ga 45 (5 O) 3.83 -13.9 -10.7 -10.7 -10.9 0.33", "O 167 (InGaZn) 3.84 4.20 4.39 3.99 4.59 0.34", "O 141 (GaZn3) 3.85 -2.15 -2.22 -2.16 -2.33 0.65", "O 107 (InGaZn2) 3.97 1.40 1.33 1.20 1.50 0.91", "O 122 (In2Ga) 3.97 5.05 5.13 4.87 5.32 0.37", "O 96 (In2GaZn) 3.98 3.53 -2.50 -2.35 -2.66 0.85"]}, "run_times": ["r²SCAN ground state, with core levels and field gradients, in VASP, 2 runs (174 to 175 atoms): 521 to 703 s each on 16 vCPUs (Intel Xeon).", "LAK ground state, with core levels and field gradients, in VASP (175 atoms): 696 s on 16 vCPUs (Intel Xeon).", "HSE06 ground state, with core levels and field gradients, in VASP (175 atoms): 3,943 s on 16 vCPUs (Intel Xeon)."]}